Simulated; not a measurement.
{"material": "amorphous Zn₅₁Sn₂₈Ga₂₁ oxide", "family": "amorphous oxide semiconductors", "design": {"base": "Zn", "second": "Ga", "second_percent": 21, "third": "Sn", "third_percent": 28, "fourth": null, "fourth_percent": 0}, "nominal_atomic_percent": {"Ga": 8.81, "O": 58.07, "Sn": 11.74, "Zn": 21.38}, "method": "One cell of this glass, which learned potentials quenched from the melt and DFT then relaxed. One cell's values scatter about the glass's. Springs kept the hot anions from pairing. So fast a quench leaves more disorder than a real glass has, and the composition may really crystallise or unmix. VASP then calculated the cells in r²SCAN+rVV10 at one k-point, without spin. A cell counts as relaxed if no force is over 0.15 eV/Å. A learned potential proposes how the ions follow a strain or a field, and directions in which it slides are pinned. That can leave one cell's modulus a fifth too high. The moduli are Voigt's averages, an upper bound. Neighbours are counted within 1.32 times the cation's usual distance to its three nearest anions, and their means are over the cations. The mean bond length averages each kind of bond's median. The formation energy is from the elements' crystals and molecules, whose runs had their own cutoff and k-meshes, with no correction. The electrons' responses are plain r²SCAN's. ε∞ is from our DFT code, by perturbation theory on a 3×3×3 mesh, with the cells as VASP had relaxed them. The ions' part of κ is VASP's, with Born charges from a finite field at one k-point. The spectrum is VASP's, of independent electrons on a 3×3×3 mesh, with the empty bands raised by HSE06's shift. Tauc's line is fitted where α is 30,000 to 200,000 per cm, and no gap is given where it ends well below the cells' lowest transitions. The index is at 633 nm, from our DFT code's ε∞, with that spectrum's dispersion.", "check_against_measurements": {"summary": "Against measurements on dense films and bulk glasses of oxides and oxynitrides, this method's mean error, and its root-mean-square error in a change, were: density 1% low and 5% (45 cases); Young's modulus 18% low and 21% (29 cases); index 1% high and 3% (34 cases); dielectric constant κ 3% low and 37% (76 cases); Tauc gap 13% low and 23% (31 cases, and 1 with no value). Over amorphous materials of all sorts, they were 1% high and 2% for 50 bond lengths, and 1% high and 13% for 53 coordination numbers. No formation energy or thermal conductivity was compared. Those cases had ε∞ from VASP's finite field at one k-point, so the index and κ with our DFT code's ε∞ haven't been compared with measurements.", "properties": {"density": {"bar": "met", "least_change_taken_as_resolved": "12%"}, "Young's modulus": {"bar": "missed, with an error in a change of 21% (23% among films), against a bar of 11% and 64% for predicting no change", "least_change_taken_as_resolved": "26%"}, "refractive index": {"bar": "missed, with an error in a change of 4.1% among films, against a bar of 3.5% and 19% for predicting no change", "least_change_taken_as_resolved": "7%"}, "dielectric constant κ": {"bar": "missed, with an error in a change of 37% (45% among films), against a bar of 15% and 90% for predicting no change", "least_change_taken_as_resolved": "57%"}, "mean bond length": {"bar": "missed, with an error in a change of 2.7% among films, against a bar of 2% and 22% for predicting no change", "least_change_taken_as_resolved": "4%"}, "mean coordination number": {"bar": "missed, with an error in a change of 13% (15% among films), against a bar of 10% and 69% for predicting no change", "least_change_taken_as_resolved": "17%"}}}, "atoms_in_the_cell": {"Ga": 8, "O": 57, "Sn": 12, "Zn": 21}, "density_g_per_cm3": 5.717, "youngs_modulus_gpa": 102.179, "mean_coordination": 4.683, "mean_bond_length_angstrom": 1.989, "formation_energy_ev_per_atom": -1.705, "static_dielectric_constant": 12.516, "refractive_index": 2.052, "bulk_modulus_gpa": 101.533, "shear_modulus_gpa": 38.348, "electronic_dielectric_constant": 4.006, "hse06_gap_between_levels_at_gamma_ev": 2.5, "failures": [], "structure_from_the_learned_potential": {"cubic_cell_side_angstrom": 10.751, "positions_angstrom": {"Ga": [[0.521, 6.63, 8.305], [7.208, 9.74, 9.885], [7.74, 1.839, 0.639], [9.94, 0.561, 3.077], [4.54, 7.297, 10.266], [4.16, 10.057, 10.63], [8.439, 9.772, 7.195], [5.053, 3.158, 5.882]], "O": [[7.032, 8.484, 2.175], [6.41, 2.788, 1.733], [5.375, 10.26, 3.337], [3.903, 4.594, 6.066], [2.956, 8.855, 9.811], [0.89, 3.713, 4.548], [3.297, 3.197, 8.46], [9.63, 6.817, 4.16], [8.712, 5.622, 10.265], [0.637, 6.899, 10.098], [10.355, 0.947, 4.8], [0.613, 1.319, 2.118], [4.467, 8.494, 1.061], [6.399, 7.439, 4.459], [2.608, 0.655, 3.759], [8.328, 1.322, 2.523], [1.09, 4.075, 10.721], [3.192, 3.468, 2.621], [4.182, 7.565, 6.687], [4.371, 6.344, 3.13], [3.919, 1.735, 5.935], [6.281, 6.469, 10.351], [9.423, 1.764, 10.468], [1.231, 8.062, 7.409], [6.831, 5.602, 7.337], [9.517, 9.528, 2.896], [9.669, 7.099, 1.549], [1.018, 6.08, 2.515], [1.522, 5.118, 8.122], [3.099, 6.16, 0.508], [4.316, 0.79, 8.846], [3.486, 8.765, 4.29], [6.9, 0.188, 0.46], [1.496, 0.631, 9.088], [9.005, 3.109, 7.143], [1.233, 2.553, 6.787], [6.303, 3.857, 4.738], [0.793, 8.647, 4.844], [6.977, 2.821, 9.908], [2.433, 10.368, 6.549], [6.063, 2.809, 7.401], [10.128, 10.388, 7.623], [5.462, 9.19, 9.536], [7.091, 5.49, 2.095], [7.475, 0.167, 8.374], [9.905, 4.116, 1.847], [7.258, 8.349, 7.652], [1.441, 6.119, 5.471], [4.066, 6.037, 8.951], [8.278, 8.287, 10.114], [1.466, 8.97, 1.802], [5.554, 10.122, 6.061], [8.911, 3.94, 4.516], [8.83, 9.145, 5.557], [9.596, 6.624, 7.563], [3.668, 0.691, 0.923], [4.462, 3.73, 10.718]], "Sn": [[2.637, 1.401, 7.62], [7.865, 6.692, 8.683], [2.466, 7.823, 5.762], [4.017, 10.673, 4.898], [5.029, 8.232, 2.995], [2.778, 4.738, 9.788], [5.125, 2.624, 9.154], [7.756, 7.038, 0.971], [0.144, 8.058, 2.945], [10.37, 4.991, 3.634], [1.932, 4.362, 6.271], [10.509, 5.547, 0.527]], "Zn": [[2.948, 5.343, 2.343], [7.591, 3.159, 3.271], [2.187, 10.74, 1.999], [4.395, 2.381, 1.626], [5.957, 8.186, 6.156], [8.077, 8.367, 3.957], [0.428, 10.356, 5.847], [5.991, 5.55, 3.783], [10.342, 0.857, 9.082], [10.152, 2.549, 5.753], [1.867, 2.383, 3.463], [2.014, 7.829, 0.416], [7.92, 2.164, 8.287], [6.999, 10.54, 2.374], [4.883, 5.855, 7.252], [7.786, 4.295, 6.227], [6.231, 4.51, 0.63], [1.748, 9.541, 8.492], [5.457, 10.3, 7.885], [0.098, 2.577, 0.793], [10.041, 7.618, 5.93]]}}, "structure_relaxed_by_dft": {"cubic_cell_side_angstrom": 10.742, "positions_angstrom": {"Ga": [[0.516, 6.616, 8.294], [7.218, 9.735, 9.883], [7.726, 1.85, 0.639], [9.933, 0.564, 3.071], [4.531, 7.311, 10.238], [4.168, 10.061, 10.621], [8.428, 9.763, 7.184], [5.058, 3.148, 5.876]], "O": [[7.013, 8.482, 2.162], [6.389, 2.798, 1.733], [5.376, 10.255, 3.346], [3.905, 4.59, 6.037], [2.967, 8.839, 9.792], [0.892, 3.716, 4.544], [3.301, 3.193, 8.443], [9.618, 6.817, 4.158], [8.712, 5.604, 10.247], [0.642, 6.894, 10.09], [10.365, 0.953, 4.793], [0.62, 1.319, 2.112], [4.437, 8.496, 1.071], [6.388, 7.424, 4.457], [2.606, 0.652, 3.761], [8.318, 1.337, 2.523], [1.087, 4.069, 10.701], [3.183, 3.466, 2.629], [4.177, 7.558, 6.679], [4.374, 6.332, 3.121], [3.915, 1.725, 5.94], [6.274, 6.461, 10.342], [9.417, 1.752, 10.468], [1.224, 8.052, 7.399], [6.827, 5.584, 7.332], [9.497, 9.522, 2.876], [9.661, 7.091, 1.545], [1.021, 6.078, 2.508], [1.525, 5.104, 8.107], [3.1, 6.155, 0.5], [4.316, 0.778, 8.866], [3.485, 8.754, 4.284], [6.871, 0.198, 0.458], [1.489, 0.631, 9.087], [9.01, 3.116, 7.149], [1.236, 2.548, 6.784], [6.308, 3.841, 4.728], [0.794, 8.645, 4.832], [6.971, 2.829, 9.898], [2.44, 10.352, 6.551], [6.059, 2.802, 7.402], [10.123, 10.371, 7.62], [5.471, 9.163, 9.533], [7.091, 5.489, 2.1], [7.466, 0.17, 8.366], [9.892, 4.112, 1.847], [7.252, 8.332, 7.644], [1.435, 6.111, 5.466], [4.069, 6.023, 8.93], [8.285, 8.273, 10.103], [1.453, 8.972, 1.799], [5.555, 10.12, 6.06], [8.906, 3.951, 4.518], [8.819, 9.146, 5.539], [9.577, 6.605, 7.552], [3.662, 0.703, 0.929], [4.445, 3.728, 10.71]], "Sn": [[2.633, 1.397, 7.624], [7.855, 6.676, 8.676], [2.46, 7.818, 5.755], [4.015, 10.662, 4.894], [5.024, 8.223, 2.991], [2.778, 4.735, 9.777], [5.121, 2.62, 9.154], [7.749, 7.033, 0.97], [0.138, 8.054, 2.942], [10.366, 4.993, 3.631], [1.941, 4.356, 6.26], [10.5, 5.539, 0.522]], "Zn": [[2.947, 5.338, 2.339], [7.591, 3.162, 3.263], [2.18, 10.734, 1.994], [4.388, 2.378, 1.638], [5.957, 8.178, 6.152], [8.063, 8.351, 3.95], [0.439, 10.35, 5.847], [5.989, 5.536, 3.792], [10.319, 0.858, 9.071], [10.148, 2.545, 5.762], [1.852, 2.374, 3.468], [2.021, 7.828, 0.425], [7.906, 2.169, 8.275], [6.991, 10.541, 2.376], [4.884, 5.841, 7.233], [7.797, 4.304, 6.211], [6.182, 4.528, 0.65], [1.743, 9.528, 8.487], [5.441, 10.275, 7.886], [0.106, 2.578, 0.786], [10.032, 7.618, 5.93]]}}, "run_times": ["r²SCAN response to a field in our DFT code, 4 runs (98 to 100 atoms): 25 to 32 s each on one H100."]}